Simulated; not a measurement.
{"formula": "Ca2AgSb2", "space_group": "C2/m", "property": "Mössbauer parameters", "of": {"nucleus": "121Sb"}, "method": {"name": "r²SCAN+rVV10", "program": "dft", "known_error": "In our tests its isomer shifts missed 16 measured ones by 0.5 mm/s on average, and its quadrupole couplings missed 83 measured ones of various elements, three of them Sb's, by 10% in the median."}, "notes": ["The parameters are for atoms at rest. Velocities are for the γ ray of 37.13 keV. The coupling is eQVzz, for the ground level's tabulated quadrupole moment Q of −543 mb (Stone, IAEA, INDC(NDS)-0833, 2021). A site's number counts its element's sites in the structure's order.", "The isomer shift is against InSb, from the density at the nucleus by a straight line that is fitted to the measured shifts of 16 sites. In our tests that line put InSb itself at +0.47 mm/s, and not at zero. How well it ranks similar crystals hasn't been tested.", "Spin–orbit coupling is left out, which can move the gradients at and beside Sb. In our tests it moved some heavy elements' by next to nothing, and Bi's in Bi₂Se₃ by over half.", "Where the asymmetry is near 1, the signs and Vzz's axis say little."], "values": {"sites": {"Sb1": {"isomer_shift_mm_per_s": 0.54, "quadrupole_coupling_mm_per_s": -2.67, "Vzz_1e21_V_per_m2": 6.08, "asymmetry": 0.86, "Vzz_axis": "at 68° to its shortest bond (to Ag)"}, "Sb2": {"isomer_shift_mm_per_s": 0.44, "quadrupole_coupling_mm_per_s": -14.02, "Vzz_1e21_V_per_m2": 32.0, "asymmetry": 0.54, "Vzz_axis": "towards a neighbouring Sb"}}, "mean_isomer_shift_mm_per_s": 0.49}, "structure": {"cell": {"a": 11.814, "b": 4.581, "c": 10.951, "beta": 114.44}, "sites": [["Ca", "4i", 0.0157, 0, 0.3472], ["Ca", "4i", 0.1725, 0, 0.1014], ["Ag", "4i", 0.3063, 0, 0.6621], ["Sb", "4i", 0.3376, 0, 0.4054], ["Sb", "4i", 0.4563, 0, 0.1164]], "relaxed_in": "r²SCAN+rVV10", "starting_structure": "a calculated one from the Alexandria database"}, "ground_state": {"method": "r²SCAN+rVV10", "program": "dft", "energy_above_hull_meV_per_atom": 100, "magnetic_order": "none"}, "notes_on_the_results": {"notes": ["By Löwdin's projections, Sb1's valence shell holds 1.65 s and 4.09 p electrons, of which the p orbital along the axis of Vzz holds 1.32 electrons, and the two across it 1.39 each on average; Sb2's valence shell holds 1.62 s and 3.97 p electrons, of which the p orbital along the axis of Vzz holds 1.07 electrons, and the two across it 1.45 each on average. These counts move charge from anions to cations, so they compare only between sites with like neighbours, and to about 0.03 electron. In our tests such counts followed large changes of a gradient, but not always those of about 10%. In a few test crystals an s electron was worth about −19 mm/s of shift, and a p electron +1."]}, "run_times": {"this_property": ["r²SCAN+rVV10 single point with electric field gradients, 2 runs (10 atoms): 47 s (800 k-points) and 68 s (1,512 k-points) on 16 vCPUs (Intel Xeon).", "r²SCAN+rVV10 single point (10 atoms, 384 k-points): 33 s on 16 vCPUs (Intel Xeon).", "Together these used 39 vCPU-minutes."]}}